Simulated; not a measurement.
{"formula": "Ce2NdY3N6", "space_group": "C2/m", "property": "magnetic ground state among collinear orders", "method": {"name": "r²SCAN", "program": "our DFT code", "known_error": "On compounds of Ce, Yb and the actinides in our tests, it told rightly whether a magnet has a net moment or is an antiferromagnet in 29 of 41, and gave moments to 30 of 43 that have no magnetic order. Its competing phases and elements may have used any of our builds. Put on one zero, their energies agreed within 0.13 meV per atom in nine of ten, but about one magnetic run in fifty ended in another state."}, "notes": ["The moments are spins alone, and a site's is that within a sphere whose radius is about 0.4 of its atom's shortest bond.", "Nd is calculated as trivalent, with its 4f electrons held in the core, so their moment and levels are left out. Its PAW file is pslibrary's, regenerated with an added f projector that was set by agreement with VASP.", "r²SCAN leaves the 4f electron of trivalent Ce at the Fermi level, which can make an insulator a metal. A partly filled 4f shell has several states in r²SCAN, and a calculation can end in one that is up to 0.1 eV per atom above the lowest.", "r²SCAN can give a metal moments that are too large, or that the real one lacks, and can choose the wrong order.", "The moment on Ce is the spin alone, without the orbital moment, which opposes the spin and is usually larger."], "caution": "Some of these results are doubtful; see the notes after them.", "values": {"magnetic_order_without_the_4f_moments_of_Nd": "antiferromagnetic", "kind_of_order_is_decided_in_this_method": false, "net_moment_without_the_4f_moments_of_Nd_μB_per_formula_unit": 0.0, "site_moments_without_the_4f_moments_of_Nd_μB": {"Ce": [0.5, -0.5]}, "list_of_orders": [{"order": "the ground state's order (spins opposed in none of the Ce–Ce pairs at 3.53 Å and 2/5 at 6.12 Å)", "energy_meV_per_magnetic_atom": -1.9}, {"order": "parallel spins", "energy_meV_per_magnetic_atom": 0}, {"order": "spins opposed in 1/3 of the Ce–Ce pairs at 3.53 Å and 7/10 at 6.12 Å", "energy_meV_per_magnetic_atom": 6.3}, {"order": "spins opposed in 1/3 of the Ce–Ce pairs at 3.53 Å and 4/5 at 6.12 Å", "energy_meV_per_magnetic_atom": 6.8}, {"order": "spins opposed in all of the Ce–Ce pairs at 3.53 Å and 1/5 at 6.12 Å", "energy_meV_per_magnetic_atom": 28}]}, "structure": {"cell": {"a": 6.117, "b": 10.596, "c": 6.131, "beta": 109.43}, "sites": [["Ce", "4g", 0, 0.3333, 0], ["Nd", "2a", 0, 0, 0], ["Y", "2d", 0, 0.5, 0.5], ["Y", "4h", 0, 0.167, 0.5], ["N", "4i", 0.2539, 0, 0.7418], ["N", "8j", 0.2447, 0.3298, 0.7445]], "relaxed_in": "r²SCAN", "starting_structure": "a calculated one from the Alexandria database"}, "ground_state": {"method": "r²SCAN", "program": "our DFT code", "energy_above_hull_meV_per_atom": 16}, "notes_on_the_results": {"notes": ["By their coarse meshes of k-points, the list's energies can be several meV off.", "The magnetic order is undecided, since the lowest states are too close to rank with confidence. One of them has a net moment of 1.2 μB per formula unit, and the values are for another. Spins are parallel out to 3.53 Å, and opposed in 2/5 of the Ce–Ce pairs at 6.12 Å and in 4/7 at 7.07 Å. The spins form alternating (001) layers, 5.8 Å apart.", "This is the lowest state found from 14 collinear starts. The list's distances and energies, per Ce, are from rougher runs with fewer k-points, on the structure relaxed from parallel spins. With the full k-points, and relaxed only where that promised a gain, this state lies 2.5 meV per Ce below parallel spins. Relaxing this order promised next to no gain, so its structure is the one to which the parallel start relaxed. The list leaves out further states, from +6.8 up."]}}